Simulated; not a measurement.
{"formula": "La3Ir2Ge4", "space_group": "C2/m", "property": "electric field gradients and quadrupole couplings", "method": {"name": "r²SCAN", "program": "dft", "known_error": "These runs use's own PAW data, which differ from the ground state's."}, "notes": ["The gradients are for atoms at rest. Vzz is the tensor's principal value of largest size. A coupling is the size of eQVzz/h, for the isotope's tabulated quadrupole moment Q (Stone, IAEA, INDC(NDS)-0833, 2021). A site's number counts its element's sites in the structure's order.", "Spin–orbit coupling is left out, which can move the gradients at and beside Ir. In our tests it moved some heavy elements' by next to nothing, and Bi's in Bi₂Se₃ by over half.", "At La1, La2, Ge1 and Ge2, a coarser mesh of k-points may change the gradient by up to a quarter, or by 0.04 × 10²¹ V/m² where it is small."], "values": {"sites": {"La1": {"Vzz_1e21_V_per_m2": -1.36, "asymmetry": 0.15, "isotope": "139La", "quadrupole_coupling_size_MHz": 6.76, "highest_NQR_line_MHz": 1.44}, "La2": {"Vzz_1e21_V_per_m2": 14.0, "asymmetry": 0.58, "isotope": "139La", "quadrupole_coupling_size_MHz": 69.9, "highest_NQR_line_MHz": 14.5}, "Ir": {"Vzz_1e21_V_per_m2": 11.8, "asymmetry": 0.49, "Vzz_axis": "towards a neighbouring Ge", "isotope": "191Ir", "quadrupole_coupling_size_MHz": 234, "highest_NQR_line_MHz": 122}, "Ge1": {"Vzz_1e21_V_per_m2": 9.17, "asymmetry": 0.31, "isotope": "73Ge", "quadrupole_coupling_size_MHz": 43.5, "highest_NQR_line_MHz": 7.19}, "Ge2": {"Vzz_1e21_V_per_m2": -14.3, "asymmetry": 0.46, "isotope": "73Ge", "quadrupole_coupling_size_MHz": 67.7, "highest_NQR_line_MHz": 11.1}}}, "structure": {"cell": {"a": 11.626, "b": 4.338, "c": 8.473, "beta": 109.66}, "sites": [["La", "2a", 0, 0, 0], ["La", "4i", 0.3869, 0, 0.3099], ["Ir", "4i", 0.3017, 0, 0.6362], ["Ge", "4i", 0.1073, 0, 0.3929], ["Ge", "4i", 0.2886, 0, 0.9234]], "relaxed_in": "r²SCAN", "starting_structure": "a calculated one from the Alexandria database"}, "ground_state": {"method": "r²SCAN", "program": "dft", "energy_above_hull_meV_per_atom": 34, "magnetic_order": "none"}, "notes_on_the_results": {"notes": ["By Löwdin's projections in the DFT code, Ir's d orbitals hold 8.05 electrons, and dxy + dx²−y² − (dxz + dyz)/2 − dz² is +0.09, with z along the axis of Vzz. These counts move charge from anions to cations, so they compare only between sites with like neighbours, and to about 0.03 electron. A positive imbalance makes Vzz more positive, but uneven p orbitals, which aren't counted, often outweigh it.", "The gradient at Ir is less sure than the known error says.", "The remaining notes are on the crystal's structure and ground state.", "Another structure of this formula, one from Alexandria in space group C2/m too but with its atoms arranged differently, lies 18 meV per atom below the crystal."]}, "run_times": {"this_property": ["r²SCAN single point with electric field gradients (9 atoms, 2,160 k-points): 66 s on 16 vCPUs (Intel Xeon).", "r²SCAN single point with electric field gradients on a coarser k-mesh as a check (9 atoms, 972 k-points): 3.3 min on 4 vCPUs (Intel Xeon).", "r²SCAN single point (9 atoms, 480 k-points): 19 s on 16 vCPUs (AMD EPYC).", "Together these used 36 vCPU-minutes."]}}